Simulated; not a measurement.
{"formula": "Mg8PtZn2", "space_group": "C2/m", "property": "plasma frequency and Fermi velocity", "method": {"name": "r²SCAN", "program": "The DFT code and BoltzTraP2 26.3.1", "known_error": "In our tests on 28 metals, its plasma frequencies missed the measured ones by 13% in the median and were mostly too high, most of all in the magnets Fe and FeSn, at 1.7 and 2.6 times the measured."}, "notes": ["BoltzTraP2 interpolated the bands from 2071 irreducible k-points. The sums over the Fermi surface are at 300 K, without spin–orbit coupling. The plasma frequency is Drude's, unscreened. All electrons are taken to have one mean free path λ, which isn't calculated. Correlations that make electrons heavier are left out."], "values": {"plasma_frequency_eV": 5.86, "rms_fermi_velocity_1e5_m_per_s": 9.41, "resistivity_times_mean_free_path_1e-16_ohm_m2": 14.3, "lowest_plasma_frequency_eV": 5.49, "highest_plasma_frequency_eV": 6.31, "resistivity_times_mean_free_path_along_best_axis_1e-16_ohm_m2": 12.1, "resistivity_times_mean_free_path_along_worst_axis_1e-16_ohm_m2": 16.7}, "structure": {"cell": {"a": 15.229, "b": 4.578, "c": 6.632, "beta": 113.44}, "sites": [["Mg", "4i", 0.1049, 0, 0.432], ["Mg", "4i", 0.1623, 0, 0.9282], ["Mg", "4i", 0.3155, 0, 0.7465], ["Mg", "4i", 0.4798, 0, 0.2173], ["Pt", "2a", 0, 0, 0], ["Zn", "4i", 0.3186, 0, 0.3265]], "relaxed_in": "r²SCAN", "starting_structure": "a calculated one from the Alexandria database"}, "ground_state": {"method": "r²SCAN", "program": "dft", "energy_above_hull_meV_per_atom": 33, "magnetic_order": "none"}, "notes_on_the_results": {"notes": ["The plasma frequency is 6.31 eV along b, 5.74 at 14° from c and 5.49 at 14° from the normal to the bc plane, with a root mean square of 5.86. On their own k-mesh, these sums have 0.29 states per eV and atom at the Fermi level.", "The resistivity times λ is 12.1 × 10⁻¹⁶ Ω m² along b, 14.7 at 12° from c and 16.7 at 12° from the normal to the bc plane, with a harmonic mean of 14.3."]}, "run_times": {"this_property": ["r²SCAN single point with band energies, 7 runs (11 atoms, 243 k-points): from 9 s (bands at 102 k-points) to 50 s (bands at 2,071 k-points) on 16 vCPUs (AMD EPYC), summing to 2.4 min.", "BoltzTraP2, band interpolation and Boltzmann transport, 4 runs (11 atoms, 7 bands): from 14 s (282 irreducible k-points) to 32 s (2,071 irreducible k-points) on 4 vCPUs (AMD EPYC), summing to 77 s.", "Together these used 43 vCPU-minutes."]}}